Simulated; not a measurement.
{"formula": "V2O5", "space_group": "P2_1/c", "property": "orbital make-up of the electronic states", "method": {"name": "r²SCAN+rVV10, with Löwdin's projections of the states", "program": "our DFT code", "known_error": "In our tests on 61 crystals, our DFT code and VASP agreed within 0.05 eV on a centre and 1 point on a share nine times in ten, but another choice of orbitals often changes a share by 10 to 60% of itself, and typically moves a centre by 0.1 eV, or by 0.3 for an early metal's d and 0.7 for a metal's p."}, "notes": ["Our DFT code projects the states on free atoms' orbitals, made orthogonal by Löwdin's method, and our own script averages over energy, so counts and shares are approximate.", "A shell's centre is the mean energy of the middle 80% of its filled states, over all its element's atoms, and its marks are the means around their 10% and 90% points. Its count includes its share of the bonds, so a formally empty shell has one too.", "What a shell has below the lowest energy that is counted, as in the 2s bands of N, O and F, is left out, so its count can be short.", "Energies are from the valence-band top, and states are counted down to −12 eV. A shell may have gaps between its marks, so its centre is a mean and needn't be a level. Weight in a distant band can pull a mark far out, and the centre too.", "The shares of the highest filled and the lowest empty state are means over any states that are degenerate with them. Those within 0.3 eV can differ, since a flatter band nearby can outweigh that state.", "The rest of the states lies in shells that aren't named, such as most elements' outer s, or in no orbital, as between the atoms. Most metals' empty p shells aren't projected on, so their neighbours' counts and shares take in part of that weight.", "The remaining notes are on the crystal's structure and ground state.", "In our tests on thirteen oxides of pentavalent V, the gap in r²SCAN was from 13% narrower than the measured one to 30% wider, and more often wider."], "caution": "The crystal's structure or ground state is in some doubt; see the notes after the results.", "values": {"filled_shells": {"V 3d": {"electrons_per_atom": 2.9, "centre_eV": -3.01, "lower_mark_eV": -4.2, "upper_mark_eV": -1.4}, "O 2p": {"electrons_per_atom": 4.7, "centre_eV": -2.06, "lower_mark_eV": -4.0, "upper_mark_eV": -0.4}}, "shares_within_0.3_eV_of_the_valence_band_top_percent": {"O 2p": 97, "V 3d": 2, "the rest": 1}, "shares_within_0.3_eV_of_the_conduction_band_bottom_percent": {"V 3d": 87, "O 2p": 8, "the rest": 5}, "shares_of_the_highest_filled_state_percent": {"O 2p": 97, "V 3d": 2, "the rest": 1}, "shares_of_the_lowest_empty_state_percent": {"V 3d": 93, "O 2p": 2, "the rest": 4}}, "structure": {"cell": {"a": 5.078, "b": 5.363, "c": 7.907, "beta": 114.57}, "sites": [["V", "4e", 0.2901, 0.0352, 0.219], ["O", "2a", 0, 0, 0], ["O", "4e", 0.1864, 0.5587, 0.8712], ["O", "4e", 0.4305, 0.1573, 0.7801]], "relaxed_in": "r²SCAN+rVV10", "starting_structure": "a calculated one from the Alexandria database"}, "ground_state": {"method": "r²SCAN+rVV10", "program": "our DFT code", "energy_above_hull_meV_per_atom": 63, "magnetic_order": "none"}, "notes_on_the_results": {"notes": ["The remaining notes are on the crystal's structure and ground state.", "The crystal lies 63 meV per atom above another structure of this formula, one from our own calculations in space group P4/n.", "Another structure of this formula, a measured one (COD 2020756) in space group Pmmn, lies 49 meV per atom below the crystal."]}, "run_times": {"this_property": ["Our DFT code, r²SCAN+rVV10 single point with density of states (14 atoms, 100 k-points, 968-point k-mesh for the density of states): 19 s on 16 vCPUs (AMD EPYC)."]}}